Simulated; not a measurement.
{"formula": "BaLaBS4", "space_group": "P2_1/m", "property": "spin–orbit splittings at the band edges", "method": {"name": "r²SCAN with spin–orbit coupling", "program": "dft", "known_error": "In our tests on 11 semiconductors with no atom heavier than tellurium, r²SCAN's split-off energies were typically 5% under the measured ones (in Carrier and Wei, arXiv:cond-mat/0403409), while its gaps are usually too narrow, and its spin splittings have had only one test against measurement (Sakano et al., arXiv:1205.3005)."}, "notes": ["The bands, and so the gap, were made self-consistent with spin–orbit coupling, with no atom moved.", "The crystal has an inversion, which with time reversal keeps every level twofold, so no band's spins are split.", "Coordinates of k are in the reciprocal axes of the conventional cell.", "The remaining notes are on the crystal's structure and ground state.", "The gap in r²SCAN is typically 20 to 30% too narrow, by our tests."], "values": {"r²SCAN_gap_without_the_coupling_eV": 2.59, "r²SCAN_gap_with_the_coupling_eV": 2.58, "valence_top_at": "Γ", "conduction_bottom_at": "near k = (0.35, 0, −0.02)", "valence_spin_splitting_meV": 0, "valence_spin_splitting_coefficient_α_eV_Å": 0, "conduction_spin_splitting_meV": 0, "conduction_spin_splitting_coefficient_α_eV_Å": 0}, "structure": {"cell": {"a": 6.136, "b": 6.484, "c": 8.634, "beta": 108.96}, "sites": [["Ba", "2e", 0.2011, 0.25, 0.4206], ["La", "2e", 0.281, 0.25, 0.9552], ["B", "2e", 0.6961, 0.25, 0.7986], ["S", "2e", 0.8564, 0.25, 0.0383], ["S", "2e", 0.8943, 0.25, 0.6622], ["S", "4f", 0.4991, 0.509, 0.2482]], "relaxed_in": "r²SCAN", "starting_structure": "a calculated one from the Alexandria database"}, "ground_state": {"method": "r²SCAN", "program": "dft", "energy_above_hull_meV_per_atom": 0, "magnetic_order": "none"}, "notes_on_the_results": {"notes": ["Without the coupling, neither edge is a threefold level that lies clear of the other bands, so no split-off energy is given."]}, "run_times": {"this_property": ["r²SCAN+SOC single point with band energies (14 atoms, 30 k-points, with a search for the band edges over many further k-points): 18 s on 16 vCPUs (AMD EPYC)."]}}